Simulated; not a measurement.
{"film": "amorphous In–Zn oxide (In:Zn = 1:1)", "defect": "an oxygen vacancy", "method": "Plane-wave PAW DFT in our DFT code, at the one k-point (¼, ¼, ¼) and at the film's own fixed lattice. r²SCAN found the structures, with the middle of a smooth cutoff at 330 eV in the searches and then at 540 eV. HSE06, DD-PBE0 and HISS are single points at those structures, at 510 eV. DD-PBE0 has 1/ε∞ = 0.248 of exact exchange, by the film's calculated ε∞, and HISS is a double range-separated hybrid. An even number of electrons was relaxed without spin, and then tested for a lower magnetic state in r²SCAN, but in the hybrids only at saddles with a narrow gap. \"HSE06, relaxed\" is no single point, but has each structure converged again in HSE06. At each charge DFT relaxed starting structures about the site, and for a full shell that stayed there a learned potential proposed more. The lowest form at the site was taken, which needn't be the lowest in the cell. Where hops were searched, it then settled, step by step, into any lower minimum that it reaches with its electrons kept, either over less than 0.2 eV or, if that minimum is no hop away, by a way no higher than its lowest hop. Values are for the settled form unless they say otherwise. A vacancy lies at that O site of the perfect film which is left over when all O are matched to those by the least movement, so it can move while trapped electrons stay on some of the same metals. An ionised one often settles at another site, and its main level then includes that move. Annealing, which wasn't done, would let an ionised one find lower sites and the glass close up further about it, and so raise its levels. A formation energy has the Fermi level at the conduction edge, counts O from ½O₂ and H from ½H₂ at rest, and has Kumagai and Oba's correction for a charge's images. A level (q/q′) is the Fermi level at which those charges tie. Levels are counted from the same method's conduction edge in the perfect cell, with its atoms at rest, so a negative one is in the gap and a positive one in the band. A hop moves an O or H by over 1.5 Å to another site, or changes what an H is bonded to. It keeps any trapped electrons at every minimum and saddle on its way, and in r²SCAN has a barrier back of at least 0.15 eV. Its barrier is r²SCAN's highest saddle over the start, with no zero-point energy or correction for images. Where it has several, those within 0.1 eV of that one were tested too, and some lower ones, as where its prefactor is large. Its rate adds the waiting time over any of them that lengthens the wait by a quarter or more in some method. An untested one may still be the slowest. A rate is along that one way, and counts no time in any minimum but the start. A hop's end may fall further. A single hop may be undone, so these aren't the activation energies of diffusion. Rates are from harmonic transition-state theory with quantum modes and no thermal expansion, times Skodje and Truhlar's tunnelling factor for a parabolic barrier. A prefactor is one saddle's rate divided by exp(−barrier/kT), so it includes the zero-point energy, which the barrier leaves out. Every method's rate has r²SCAN's prefactor, in which any other mode within 15 cm⁻¹ of zero counts as 15. A site that has no such form, as one that traps nothing, has no value. A hop is a site's lowest of its sort in r²SCAN, even where the defect would sooner ionise. A site has no value where none of that sort was converged, and may have none where its search suggests a lower one, so those that have one needn't be typical. Nor has it one in a method in which the hop is shallow, with a filled level at its start or a counted saddle over the conduction edge or within 0.3 eV of it. Two sites of a cell that give the same values, as where they lead to one form, count once. Each quantity is over the sites that have it in all the methods shown, and a method that lacks over a fifth of its sites isn't shown. Sites are grouped by the metals about the vacant site, the hydroxyl's O or the hydride, and for a level about the O that was taken out.", "film's_making": "The film is modelled by 7 cubic, periodic and stoichiometric cells of 162 atoms, with no surface and no hydrogen of their own. A learned potential cooled each from a melt, at 10 K/ps from 1,900 to 700 K, at no pressure. 5 more of this film's cells were dropped for beginning to crystallise. r²SCAN relaxed the cells to zero pressure, though a cube keeps a shear stress of about 1 GPa, and aged them: it put a vacancy (neutral, and +2) or a proton at each O, or a hydride beside each metal atom, relaxed, undid that and relaxed again, and kept any form that was over 0.04 eV lower with no O–O or metal–metal bond. A wider search can still find lower ones. A sputtered or ALD film isn't made so, and its structure may differ.", "known_errors": {"levels": "At 34 sites r²SCAN's search was repeated with twice the effort and another seed. Of their 60 forms, 49 kept their energy within 0.05 eV. Seven came out lower, by up to 0.4 eV (about 30% of r²SCAN's gap), and four higher, by up to 0.75. Forms in five compositions were relaxed again in cells eight times as large, in r²SCAN at the lower cutoff and with no new search. Some bare vacancies then gave their electrons to the band, and fell by 0.4 to 1.5 eV (30% of r²SCAN's gap or more), so the small cell can hold forms that a film wouldn't. They were all three neutral ones whose filled level lay within 0.3 eV of the conduction edge, three of 13 from there to 0.7, and seven of nine at +1 within 0.6, but none of 13 deeper forms. With electrons kept at the defect, 39 levels moved by 0.05 eV (root mean square; 4% of that gap), and 81 formation energies by 0.06, but 20 others, in which more than five atoms move over 0.5 Å, by 0.18 (15%). At the same structures, 16 r²SCAN levels differed in VASP by 0.04 eV, and 40 formation energies by 0.07 (root mean squares; 3 and 5% of the gap). From each method's conduction edge, 29 levels lay on average 0.57 eV higher in r²SCAN than in the RPA with G₀W₀'s edge, and 0.40 higher in HSE06 (19 and 14% of G₀W₀'s gap). DD-PBE0's and HISS's differed from the RPA's by 2 and 5% of it (root mean squares), though their gaps are 17% wider. Where the ionised vacancy barely stays at its site, how far it settles depends on the search. ", "hops": "At 34 sites r²SCAN's search was repeated with twice the effort and another seed. Of their 50 lowest barriers, 37 stayed within 0.05 eV. The rest moved by a median of 24%, and three several-fold, mostly as the defect began in another form. At the full cutoff and with opposite finite differences, 12 hops' r²SCAN prefactors moved by 0.08 of a decade (root mean square; 20%), but the harmonic approximation itself wasn't tested. Converged again in cells eight times as large, in r²SCAN at the lower cutoff, 61 barriers moved by 0.10 eV (root mean square; 12% of their mean), and most where the defect rearranges the film widely. Nine more had saddles whose filled level lay over r²SCAN's conduction edge or within 0.3 eV of it, and at least four of those ionised. Even with their electrons kept at the defect, the nine fell by 25% on average (17% in HSE06 at those structures), and two by over 75%. At the same structures, 31 r²SCAN barriers differed in VASP by 0.05 eV (root mean square; 6%). Against the RPA at the same structures, 36 barriers of defects with H were on average 12% lower in r²SCAN, and 7 to 8% in HSE06 and DD-PBE0, while HISS's scattered by 12%. For 24 of bare vacancies, the root mean square difference was 5% in HSE06 and DD-PBE0, 10% in r²SCAN and 14% in HISS. "}, "lab_check": {"levels": "We found no measured thermodynamic level or formation energy of this defect in an amorphous film, so those and their trends with composition are unchecked. In crystalline ZnO, each method makes the vacancy deep, with no stable +1 charge, as is observed. Its filled level's depth there was 32% (1.0 eV) less than its absorption peak's energy in HSE06, which misses our bar of 0.8 eV, and 9 to 11% less in DD-PBE0 and HISS. With no bar set, 53 neutral vacancies' filled levels in amorphous InGaZnO₄ were compared with the mean optical depths of states in two sorts of transistor, which were put down to vacancies only by comparison with DFT. On average HSE06's were 17 and 31% too shallow, DD-PBE0's 36 and 13% too deep, and HISS's within 15%. HSE06's gap of amorphous InGaZnO₄ is 21% under measured ones, and DD-PBE0's and HISS's are 8 to 9% over.", "hops": "We found no measured barrier or rate that is known to be this defect's, so these values are unchecked. Models of films' anneals and transistors' drift that were built on like calculations have missed their tests against measurements."}, "density_g/cm³": 6.32, "sites": "28 in 7 cells, each chosen at random, apart from its cell's others", "of_which_are_in_a_lower_form_of_their_cell,_to_which_the_defect_led,_and_needn't_be_typical": 1, "mean_gap_eV": {"r²SCAN": 0.9, "HSE06": 1.97, "DD-PBE0": 2.64, "HISS": 2.86, "HSE06, relaxed": 2.04}, "other_sites_by_their_stable_charge_at_the_conduction_edge,_before_any_hop": {"r²SCAN": {"+2": 23, "0": 2}, "HSE06": {"+2": 19, "0": 6}, "DD-PBE0": {"+2": 14, "0": 11}, "HISS": {"+2": 14, "0": 11}, "HSE06, relaxed": {"+2": 19, "0": 5}}, "sites_whose_lowest_way_out_found_in_r²SCAN_is_to_ionise,_by_charge": {"0": 25}, "the level (+2/0) from the conduction edge, in eV": {"sites": 24, "mean": {"r²SCAN": 0.48, "HSE06": 0.3, "DD-PBE0": 0.01, "HISS": 0.01, "HSE06, relaxed": 0.27}, "standard_deviation": {"r²SCAN": 0.33, "HSE06": 0.35, "DD-PBE0": 0.36, "HISS": 0.41, "HSE06, relaxed": 0.35}, "least": {"r²SCAN": -0.2, "HSE06": -0.41, "DD-PBE0": -0.71, "HISS": -0.86, "HSE06, relaxed": -0.45}, "most": {"r²SCAN": 1.09, "HSE06": 0.95, "DD-PBE0": 0.66, "HISS": 0.74, "HSE06, relaxed": 0.91}, "HSE06's_mean_by_the_metals": {"In2Zn": "0.22 at 3 sites", "In2Zn2": "0.39 at 4 sites", "In3Zn": "0.27 at 3 sites", "In4": "0.12 at 3 sites", "InZn3": "0.61 at 6 sites"}, "note": "It leaves out the 3 at which r²SCAN traps nothing, and so is probably too deep for the film as a whole. At 6 of those 24 sites it rests on a form that is shallow in r²SCAN, with a filled level over the conduction edge or within 0.3 eV of it, and half or more of such forms ionised in a larger cell."}, "the level (+2/0) from the conduction edge once each charge has made the most downhill of its lowest few hops, if any, in eV": {"sites": 21, "mean": {"r²SCAN": 0.64, "HSE06": 0.47, "DD-PBE0": 0.18, "HISS": 0.19, "HSE06, relaxed": 0.44}, "standard_deviation": {"r²SCAN": 0.3, "HSE06": 0.33, "DD-PBE0": 0.33, "HISS": 0.37, "HSE06, relaxed": 0.33}, "least": {"r²SCAN": 0.08, "HSE06": -0.16, "DD-PBE0": -0.46, "HISS": -0.54, "HSE06, relaxed": -0.2}, "most": {"r²SCAN": 1.23, "HSE06": 1.21, "DD-PBE0": 0.91, "HISS": 1.06, "HSE06, relaxed": 1.19}, "HSE06's_mean_by_the_metals": {"In2Zn": "0.24 at 3 sites", "In2Zn2": "0.51 at 4 sites", "In4": "0.36 at 3 sites", "InZn3": "0.84 at 6 sites"}, "note": "It leaves out the 3 at which r²SCAN traps nothing, and so is probably too deep for the film as a whole. At 5 of those 21 sites it rests on a form that is shallow in r²SCAN, with a filled level over the conduction edge or within 0.3 eV of it, and half or more of such forms ionised in a larger cell."}, "the level (+2/0) from the conduction edge with both charges at the chosen site, before any settling elsewhere, in eV": {"sites": 23, "mean": {"r²SCAN": 0.32, "HSE06": 0.13, "DD-PBE0": -0.16, "HISS": -0.18, "HSE06, relaxed": 0.1}, "standard_deviation": {"r²SCAN": 0.26, "HSE06": 0.27, "DD-PBE0": 0.28, "HISS": 0.31, "HSE06, relaxed": 0.27}, "least": {"r²SCAN": -0.2, "HSE06": -0.41, "DD-PBE0": -0.71, "HISS": -0.86, "HSE06, relaxed": -0.45}, "most": {"r²SCAN": 0.83, "HSE06": 0.65, "DD-PBE0": 0.36, "HISS": 0.38, "HSE06, relaxed": 0.57}, "HSE06's_mean_by_the_metals": {"In2Zn": "0.02 at 3 sites", "In2Zn2": "0.32 at 3 sites", "In3Zn": "0.16 at 3 sites", "In4": "0.11 at 3 sites", "InZn3": "0.29 at 6 sites"}, "note": "It leaves out the 3 at which r²SCAN traps nothing, and so is probably too deep for the film as a whole. At 5 of those 23 sites it rests on a form that is shallow in r²SCAN, with a filled level over the conduction edge or within 0.3 eV of it, and half or more of such forms ionised in a larger cell."}, "the formation energy at charge +2, in eV": {"sites": 27, "mean": {"r²SCAN": 2.35, "HSE06": 2.47, "DD-PBE0": 3.07, "HISS": 3.52, "HSE06, relaxed": 2.53}, "standard_deviation": {"r²SCAN": 0.6, "HSE06": 0.65, "DD-PBE0": 0.66, "HISS": 0.74, "HSE06, relaxed": 0.65}, "least": {"r²SCAN": 1.21, "HSE06": 1.17, "DD-PBE0": 1.77, "HISS": 1.99, "HSE06, relaxed": 1.26}, "most": {"r²SCAN": 3.7, "HSE06": 3.96, "DD-PBE0": 4.56, "HISS": 5.25, "HSE06, relaxed": 4.02}, "HSE06's_mean_by_the_metals": {"In2Zn2": "2.40 at 7 sites", "In3Zn": "2.31 at 5 sites", "In4": "2.31 at 5 sites", "InZn2": "3.04 at 3 sites", "InZn3": "2.84 at 3 sites"}}, "the formation energy at charge 0, in eV": {"sites": 24, "mean": {"r²SCAN": 3.36, "HSE06": 3.14, "DD-PBE0": 3.15, "HISS": 3.61, "HSE06, relaxed": 3.13}, "standard_deviation": {"r²SCAN": 0.34, "HSE06": 0.36, "DD-PBE0": 0.37, "HISS": 0.43, "HSE06, relaxed": 0.35}, "least": {"r²SCAN": 2.3, "HSE06": 1.98, "DD-PBE0": 1.99, "HISS": 2.26, "HSE06, relaxed": 1.99}, "most": {"r²SCAN": 3.95, "HSE06": 3.76, "DD-PBE0": 3.78, "HISS": 4.3, "HSE06, relaxed": 3.76}, "HSE06's_mean_by_the_metals": {"In2Zn": "2.94 at 3 sites", "In2Zn2": "3.30 at 4 sites", "In3Zn": "3.07 at 3 sites", "In4": "3.20 at 3 sites", "InZn3": "3.25 at 6 sites"}, "note": "At 6 of those 24 sites it rests on a form that is shallow in r²SCAN, with a filled level over the conduction edge or within 0.3 eV of it, and half or more of such forms ionised in a larger cell."}, "the trapped electrons' Kohn–Sham level, where it's the highest filled one, at charge 0, from the conduction edge, in eV": {"sites": 23, "mean": {"r²SCAN": -0.39, "HSE06": -0.92, "DD-PBE0": -1.55, "HISS": -1.38, "HSE06, relaxed": -1.03}, "standard_deviation": {"r²SCAN": 0.26, "HSE06": 0.37, "DD-PBE0": 0.39, "HISS": 0.47, "HSE06, relaxed": 0.3}, "least": {"r²SCAN": -0.97, "HSE06": -1.7, "DD-PBE0": -2.35, "HISS": -2.33, "HSE06, relaxed": -1.78}, "most": {"r²SCAN": 0.14, "HSE06": -0.18, "DD-PBE0": -0.76, "HISS": -0.41, "HSE06, relaxed": -0.51}, "HSE06's_mean_by_the_metals": {"In2Zn": "-1.09 at 3 sites", "In2Zn2": "-0.75 at 4 sites", "In3Zn": "-0.95 at 3 sites", "In4": "-0.87 at 3 sites", "InZn3": "-0.86 at 6 sites"}, "note": "It leaves out any site whose level is buried in the valence band in one of these methods, and so may be too shallow. At 6 of those 23 sites it rests on a form that is shallow in r²SCAN, with a filled level over the conduction edge or within 0.3 eV of it, and half or more of such forms ionised in a larger cell."}, "the barrier of the lowest hop found at charge +2 (the vacancy moves), in eV": {"sites": 24, "mean": {"r²SCAN": 0.5, "HSE06": 0.54, "DD-PBE0": 0.54, "HISS": 0.58, "HSE06, relaxed": 0.54}, "standard_deviation": {"r²SCAN": 0.21, "HSE06": 0.27, "DD-PBE0": 0.27, "HISS": 0.36, "HSE06, relaxed": 0.27}, "least": {"r²SCAN": 0.23, "HSE06": 0.14, "DD-PBE0": 0.15, "HISS": 0.0, "HSE06, relaxed": 0.15}, "most": {"r²SCAN": 0.94, "HSE06": 1.2, "DD-PBE0": 1.19, "HISS": 1.4, "HSE06, relaxed": 1.2}, "HSE06's_mean_by_the_metals": {"In2Zn2": "0.52 at 5 sites", "In3Zn": "0.54 at 5 sites", "In4": "0.63 at 5 sites", "InZn2": "0.60 at 3 sites"}}, "log10 of the rate per second of the lowest hop found at charge +2 (the vacancy moves), at 100 °C": {"sites": 22, "mean": {"r²SCAN": 6.3, "HSE06": 5.8, "DD-PBE0": 5.8, "HISS": 5.2, "HSE06, relaxed": 5.9}, "standard_deviation": {"r²SCAN": 2.5, "HSE06": 3.2, "DD-PBE0": 3.2, "HISS": 4.3, "HSE06, relaxed": 3.2}, "note": "At 2 of the 28 sites the hop is too fast for the theory in some method, and the mean takes its formula's rate all the same, up to kT/h."}, "log10 of the rate per second of the lowest hop found at charge +2 (the vacancy moves), at 250 °C": {"sites": 22, "mean": {"r²SCAN": 8.2, "HSE06": 7.9, "DD-PBE0": 7.9, "HISS": 7.4, "HSE06, relaxed": 7.9}, "standard_deviation": {"r²SCAN": 1.8, "HSE06": 2.2, "DD-PBE0": 2.2, "HISS": 2.9, "HSE06, relaxed": 2.2}, "note": "At 3 of the 28 sites the hop is too fast for the theory in some method, and the mean takes its formula's rate all the same, up to kT/h."}, "log10 of the rate per second of the lowest hop found at charge +2 (the vacancy moves), at 400 °C": {"sites": 22, "mean": {"r²SCAN": 9.3, "HSE06": 9.0, "DD-PBE0": 9.0, "HISS": 8.7, "HSE06, relaxed": 9.0}, "standard_deviation": {"r²SCAN": 1.4, "HSE06": 1.7, "DD-PBE0": 1.6, "HISS": 2.1, "HSE06, relaxed": 1.7}, "note": "At 3 of the 28 sites the hop is too fast for the theory in some method, and the mean takes its formula's rate all the same, up to kT/h."}, "the barrier of the lowest hop found at charge 0 (the vacancy moves), in eV": {"sites": 8, "mean": {"DD-PBE0": 1.89, "HISS": 2.07}, "standard_deviation": {"DD-PBE0": 0.4, "HISS": 0.38}, "least": {"DD-PBE0": 1.51, "HISS": 1.67}, "most": {"DD-PBE0": 2.68, "HISS": 2.73}, "note": "In r²SCAN the defect would probably ionise first at 8 of them, and the hop is shallow at 7 of them, where a larger cell would probably lower its barrier."}, "log10 of the rate per second of the lowest hop found at charge 0 (the vacancy moves), at 100 °C": {"sites": 8, "mean": {"DD-PBE0": -12.0, "HISS": -14.5}, "standard_deviation": {"DD-PBE0": 5.6, "HISS": 5.2}}, "log10 of the rate per second of the lowest hop found at charge 0 (the vacancy moves), at 250 °C": {"sites": 8, "mean": {"DD-PBE0": -4.7, "HISS": -6.4}, "standard_deviation": {"DD-PBE0": 4.0, "HISS": 3.7}}, "log10 of the rate per second of the lowest hop found at charge 0 (the vacancy moves), at 400 °C": {"sites": 8, "mean": {"DD-PBE0": -0.6, "HISS": -2.0}, "standard_deviation": {"DD-PBE0": 3.1, "HISS": 2.9}}}